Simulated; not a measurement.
{"formula": "Ca4IrCu", "space_group": "C2/c", "property": "Mössbauer parameters", "of": {"nucleus": "193Ir"}, "method": {"name": "r²SCAN", "program": "dft", "known_error": "These runs use's own PAW data, which differ from the ground state's."}, "notes": ["Spin–orbit coupling is left out, which can move the gradients at and beside Ir. In our tests it moved some heavy elements' by next to nothing, and Bi's in Bi₂Se₃ by over half."], "structure": {"cell": {"a": 9.246, "b": 13.509, "c": 6.401, "beta": 123.16}, "sites": [["Ca", "8f", 0.1208, 0.1712, 0.0928], ["Ca", "8f", 0.2064, 0.439, 0.2729], ["Ir", "4e", 0, 0.001, 0.25], ["Cu", "4e", 0, 0.6381, 0.25]], "relaxed_in": "r²SCAN", "starting_structure": "a calculated one from the Alexandria database"}, "values": {"sites": {"Ir": {"isomer_shift_mm_per_s": 1.78, "quadrupole_splitting_mm_per_s": -4.64, "Vzz_1e21_V_per_m2": -29.9, "asymmetry": 0.17, "Vzz_axis": "along c (towards a neighbouring Ir)"}}}, "ground_state": {"method": "r²SCAN", "program": "dft", "energy_above_hull_meV_per_atom": 39, "magnetic_order": "none"}, "notes_on_the_results": {"notes": ["The parameters are for atoms at rest. Velocities are for the γ ray of 73 keV. The splitting has the sign of eQVzz, for the ground level's tabulated quadrupole moment Q of +751 mb (Stone, IAEA, INDC(NDS)-0833, 2021).", "By Löwdin's projections in the DFT code, Ir's d orbitals hold 8.35 electrons, and dxy + dx²−y² − (dxz + dyz)/2 − dz² is +0.13, with z along the axis of Vzz. These counts move charge from anions to cations, so they compare only between sites with like neighbours, and to about 0.03 electron. A positive imbalance makes Vzz more positive, but uneven p orbitals, which aren't counted, often outweigh it.", "The isomer shift is against Ir metal, from the density at the nucleus by a straight line that is fitted to the measured shifts of 7 sites. So few sites make the known error itself unsure, and five of them are complex ions, which we calculated in salts of our own choice."]}, "run_times": {"this_property": ["r²SCAN single point with electric field gradients (12 atoms, 588 k-points): 5.3 min on 4 vCPUs (Intel Xeon).", "r²SCAN single point with electric field gradients on a coarser k-mesh as a check (12 atoms, 288 k-points): 2.1 min on 4 vCPUs (Intel Xeon).", "r²SCAN single point (12 atoms, 288 k-points): 23 s on 16 vCPUs (AMD EPYC).", "Together these used 36 vCPU-minutes."]}}